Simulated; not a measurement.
{"material": "amorphous Hf₂Si₂O₅N₂", "defect": "Si in place of O", "method": "These results are calculated by density functional theory, in the hybrid HSE06 unless a key names another functional. The film is modelled by 6 periodic cells, with no surface, which were chosen from 12 for a low energy, a wide gap and few dangling bonds. First the learned potential PET-MAD-S 1.6 quenched them from the melt at about 70 K/ps, with springs to keep hot anions from pairing. r²SCAN then aged each by keeping whichever of over 100 local disturbances lowered it, and r²SCAN+rVV10 relaxed it to zero stress. Plain r²SCAN then relaxed its atoms once more. Each site is a random O atom of a cell. The film only relaxes about the defect, and isn't melted or annealed with it, so an impurity that was there during growth may be bonded otherwise. Our plane-wave PAW DFT code relaxed each charge at fixed volume and spin, first in r²SCAN (500 eV) from distorted starts and from the neighbouring charges' structures, and then in HSE06 (450 eV) from the best of those, at Γ. Spin–orbit coupling and zero-point motion are left out. Charged cells have Kumagai and Oba's correction, and vertical levels that of Gake et al., both in our own code, with the film's dielectric constants from perturbation theory in r²SCAN, at Γ in one to three of its cells.", "known_error": "In our tests, mostly on vacancies, H and main-group guests in oxides and nitrides, a site's thermodynamic level in HSE06 moved by 0.05 eV in VASP at the same structures (root mean square), by 0.2 in a cell four times as large, and by 0.2 with 60% more starts, which moved a mean of six sites by 0.1. Most hardly moved, and a few by 1 eV or more. Those starts moved HSE06's vertical levels by 0.4 eV, and formation energies in both HSE06 and r²SCAN by 0.2, apart from two sites in Si₃N₄. Where we compared them, HSE06's gaps of such cells lay from about 1.5 eV under measured ones (SiO₂ and AlN) to about 1 over (Nb₂O₅), so whether a level near an edge is in a real film's gap isn't settled.", "check_against_measurements": "We found no measured level of an identified defect in an amorphous nitride. In HSE06, eleven vertical levels in amorphous oxides were 0.9 eV from measured absorption, photoemission and detrapping energies (root mean square), which misses our bar of 0.6, though an absorption also has the attraction that these leave out. The error in a change was 1.2 eV, against 2.1 for predicting none. HSE06's thermodynamic levels in two silicate glasses failed against redox potentials in melts: under 80% of pairs were in order, and changes were worse than predicting none. A melt compensates each charge and these cells don't, and the errors follow the defect's charge, by about 1 eV for each unit.", "definitions": "A level is the Fermi level at which two relaxed charges are equal in energy, whatever barrier lies between them. A vertical level keeps the atoms of its first charge, and has no attraction between electron and hole. Each method's edges are its own highest filled and lowest empty levels of the same cell with nothing added. They can be tail states, and they and the film's own traps can lie on the miscoordinated atoms that a fast quench leaves. U is the level at which a charge gains an electron less that at which it loses one. It is given only at sites where every carrier is on or beside the defect, so its mean needn't be the difference of the mean levels. A carrier counts as spread if under about half of it lies in a sphere of 15 atoms' volume. So small a cell can't hold a shallow, hydrogen-like state. A state with no unpaired electron is spin-restricted. Each method has its own state of each charge, which is the lowest that it found, except that one with a spread carrier has to be 0.7 eV lower to count, and one with a carrier trapped elsewhere 0.5 eV. Charges that weren't tried can be lower, as the film itself can trap further carriers. A bond is any contact within 0.45 Å of the covalent radii's sum that no third atom bridges at over 80°. Formation energies have the Fermi level at the method's own valence edge, and exchange atoms with Si and O₂ molecules. They leave out what the glass itself gained, where undoing the defect shows a gain. An atom's spin or share is that in its Voronoi cell.", "charges_tried": ["+2", "+1", "0", "−1", "−2"], "site": "6 of 6", "place_angstrom": [2.34, 5.95, 9.48], "bonds_of_the_O_that_was_there_in_r2scan": "Hf at 1.95, Hf at 1.95 Å", "the_host_cells_atoms_by_number_of_bonds_in_r2scan": {"Hf": {"5": 5, "6": 11, "7": 4}, "N": {"3": 12, "4": 8}, "O": {"2": 18, "3": 31, "4": 1}, "Si": {"4": 18, "5": 2}}, "structure_before_relaxing_made_from_the_r2scan_host": {"lattice_angstrom": [[11.024, -0.077, -0.093], [-0.079, 11.324, 0.432], [-0.09, 0.417, 10.899]], "positions_angstrom": {"Hf1": [6.09, 1.53, 8.98], "Hf2": [8.43, 10.49, 3.09], "Hf3": [1.58, 3.59, 2.9], "Hf4": [5.06, 10.51, 1.46], "Hf5": [4.3, 9.34, 9.01], "Hf6": [10.62, 0.95, 1.78], "Hf7": [9.83, 2.17, 5.11], "Hf8": [8.04, 10.81, 10.85], "Hf9": [10.64, 4.67, 10.72], "Hf10": [9.04, 4.27, 2.69], "Hf11": [8.97, 3.08, 8.25], "Hf12": [4.2, 6.08, 1.06], "Hf13": [1.22, 7.35, 8.74], "Hf14": [5.39, 2.86, 1.69], "Hf15": [4.66, 0.62, 5.71], "Hf16": [7.58, 7.58, 1.77], "Hf17": [5.88, 6.02, 4.32], "Hf18": [6.83, 9.03, 6.54], "Hf19": [0.62, 0.16, 7.28], "Hf20": [3.32, 4.26, 9.53], "N21": [4.47, 4.18, 0.36], "N22": [9.35, 8.42, 0.52], "N23": [6.38, 4.64, 5.89], "N24": [2.34, 3.89, 4.8], "N25": [6.11, 8.58, 8.34], "N26": [2.77, 8.55, 7.94], "N27": [10.35, 4.59, 8.78], "N28": [3.22, 1.87, 6.71], "N29": [10.28, 10.21, 2.36], "N30": [0.1, 7.03, 10.56], "N31": [4.55, 11.36, 8.29], "N32": [3.53, 11.46, 4.35], "N33": [8.59, 0.63, 0.89], "N34": [2.95, 11.33, 1.57], "N35": [6.99, 7.4, 5.27], "N36": [7.08, 9.57, 1.71], "N37": [0.62, 6.29, 7.1], "N38": [1.99, 0.59, 9.16], "N39": [8.11, 6.02, 3.23], "N40": [8.09, 1.12, 8.86], "O41": [8.86, 3.36, 10.31], "O42": [8.59, 8.53, 3.56], "O43": [5.82, 3.94, 3.45], "O44": [9.76, 11.42, 6.86], "O45": [5.31, 10.02, 5.45], "O46": [4.89, 7.45, 10.23], "O47": [0.99, 9.53, 0.45], "O48": [0.25, 1.16, 10.98], "O49": [0.98, 5.07, 1.56], "O50": [7.14, -0.26, 6.49], "O51": [7.63, 3.17, 1.69], "O52": [4.08, 6.22, 5.09], "O53": [8.42, 1.95, 6.56], "O54": [4.57, 9.25, 2.95], "O55": [1.57, 3.82, 7.44], "O56": [10.68, 3.61, 3.78], "O57": [8.69, 10.21, 8.87], "O58": [9.91, 6.76, 5.06], "O59": [10.83, 1.75, 8.39], "O60": [9.41, 0.84, 3.57], "O61": [9.27, 7.57, 8.9], "O62": [6.63, 5.94, 8.47], "O63": [1.45, 6.4, 4.51], "O64": [0.75, 8.58, 5.9], "O65": [3.11, 8.83, 5.13], "O66": [4.48, 4.62, 7.97], "O67": [5.93, 1.95, 5.16], "O68": [1.47, 3.31, 10.19], "O69": [11.08, 9.4, 8.26], "O70": [7.42, 7.37, 10.6], "O71": [0.76, 1.85, 5.85], "O72": [6.83, 3.38, 8.17], "O73": [10.47, 2.99, 1.45], "O74": [3.44, 2.48, 2.37], "O75": [6.36, 2.54, 10.73], "O76": [8.83, 8.86, 6.69], "O77": [1.34, 1.47, 2.88], "O78": [6.04, 11.15, 10.55], "O79": [9.16, 5.91, 11.56], "O80": [8.17, 3.26, 4.29], "O81": [3.55, 10.05, 10.79], "O82": [10.08, 3.82, 6.45], "O83": [5.72, 6.71, 2.21], "O84": [4.07, 2.23, 9.29], "O85": [0.35, 7.68, 2.18], "O86": [5.6, 0.86, 1.91], "O87": [3.16, 5.25, 2.84], "O88": [2.58, 7.16, 0.89], "O89": [2.0, 10.73, 6.64], "Si90": [8.4, 0.37, 7.3], "Si91": [9.38, 7.33, 10.55], "Si92": [3.4, 1.16, 8.24], "Si93": [4.08, 9.84, 4.34], "Si94": [0.16, 4.71, 7.44], "Si95": [0.42, 7.02, 5.6], "Si96": [2.19, 9.13, 6.43], "Si97": [6.04, 4.7, 7.55], "Si98": [2.03, 2.91, 6.14], "Si99": [2.28, 10.51, 0.27], "Si100": [2.82, 5.51, 4.44], "Si101": [0.88, 1.87, 9.71], "Si102": [1.08, 6.67, 1.13], "Si103": [9.5, 8.98, 8.13], "Si104": [6.31, 7.25, 9.37], "Si105": [10.78, 8.97, 1.37], "Si106": [2.92, 0.9, 2.57], "Si107": [7.98, 2.14, 0.44], "Si108": [8.48, 7.16, 4.46], "Si109": [6.6, 3.36, 4.82], "Si110": [2.34, 5.95, 9.48]}}, "gap_in_hse06_ev": 4.27, "gap_in_r2scan_ev": 3.34, "levels": [{"charges": "+2/+1", "above_valence_edge_in_hse06_ev": 3.17, "below_conduction_edge_in_hse06_ev": 1.11, "above_valence_edge_in_r2scan_ev": 2.51}, {"charges": "+1/0", "above_valence_edge_in_hse06_ev": 1.97, "below_conduction_edge_in_hse06_ev": 2.3, "above_valence_edge_in_r2scan_ev": 1.38}, {"charges": "0/−1", "above_valence_edge_in_hse06_ev": 3.94, "below_conduction_edge_in_hse06_ev": 0.34, "above_valence_edge_in_r2scan_ev": 3.18}, {"charges": "−1/−2", "above_valence_edge_in_hse06_ev": 3.62, "below_conduction_edge_in_hse06_ev": 0.65, "above_valence_edge_in_r2scan_ev": 2.95}, {"charges": "+2/0", "above_valence_edge_in_hse06_ev": 2.57, "below_conduction_edge_in_hse06_ev": 1.7, "above_valence_edge_in_r2scan_ev": 1.94}, {"charges": "0/−2", "above_valence_edge_in_hse06_ev": 3.78, "below_conduction_edge_in_hse06_ev": 0.5, "above_valence_edge_in_r2scan_ev": 3.07}], "vertical_levels": [{"from_charge": "+2", "to_charge": "+1", "above_valence_edge_in_hse06_ev": 4.05, "below_conduction_edge_in_hse06_ev": 0.23}, {"from_charge": "+1", "to_charge": "+2", "above_valence_edge_in_hse06_ev": 0.15, "below_conduction_edge_in_hse06_ev": 4.13}, {"from_charge": "+1", "to_charge": "0", "above_valence_edge_in_hse06_ev": 2.79, "below_conduction_edge_in_hse06_ev": 1.48}, {"from_charge": "0", "to_charge": "+1", "above_valence_edge_in_hse06_ev": 1.15, "below_conduction_edge_in_hse06_ev": 3.13}, {"from_charge": "0", "to_charge": "−1", "above_valence_edge_in_hse06_ev": 4.55, "below_conduction_edge_in_hse06_ev": -0.28, "notes_on_hse06": ["Here it lies within the conduction band."]}, {"from_charge": "−1", "to_charge": "0", "above_valence_edge_in_hse06_ev": 2.45, "below_conduction_edge_in_hse06_ev": 1.83}, {"from_charge": "−1", "to_charge": "−2", "above_valence_edge_in_hse06_ev": 4.49, "below_conduction_edge_in_hse06_ev": -0.22, "notes_on_hse06": ["Here it lies within the conduction band."]}, {"from_charge": "−2", "to_charge": "−1", "above_valence_edge_in_hse06_ev": 2.76, "below_conduction_edge_in_hse06_ev": 1.51}], "u_by_charge_in_hse06_ev": {"+1": -1.2, "0": 1.96, "−1": -0.31}, "states_in_hse06": [{"charge": "+2", "unpaired_electrons": 0, "carriers": "on or beside the defect", "lowest_of_the_charges_tried_at_fermi_levels": "below 2.57 eV", "formation_energy_in_r2scan_ev": 3.69, "correction_included_in_hse06_ev": 0.7, "bonds_of_the_added_Si": "O at 1.75, O at 1.81, Hf at 2.64, Hf at 2.76 Å", "new_bonds_between_anions": ["O46–Si110 at 1.76 Å", "O88–Si110 at 1.81 Å"], "other_minima": [{"uncorrected_energy_over_this_in_hse06_ev": 0.48, "unpaired_electrons": 0}], "unpaired_electrons_tried_in_either_method": [0, 2], "starts": {"HSE06": 2, "r²SCAN": 16}, "largest_force_ev_per_angstrom": 0.043, "relaxed_positions_of_atoms_that_moved_over_0.15_angstrom": {"Hf5": [4.09, 9.47, 8.83], "Hf10": [9.01, 4.17, 2.83], "Hf12": [4.29, 5.83, 1.33], "Hf13": [1.0, 7.84, 8.36], "Hf14": [5.47, 2.72, 1.82], "Hf16": [7.68, 7.5, 1.66], "Hf20": [3.41, 4.15, 9.7], "N21": [4.59, 4.06, 0.47], "N22": [9.47, 8.46, 0.41], "N25": [5.81, 8.53, 8.25], "N26": [2.51, 9.15, 7.59], "N28": [3.09, 1.68, 6.64], "N30": [0.33, 7.07, 10.37], "O42": [8.76, 8.43, 3.49], "O45": [5.08, 9.85, 5.54], "O46": [4.63, 7.26, 10.16], "O50": [7.03, -0.25, 6.37], "O57": [8.41, 10.17, 8.79], "O58": [9.83, 6.56, 5.14], "O64": [0.54, 8.39, 6.02], "O65": [2.74, 8.91, 4.77], "O66": [4.45, 4.68, 8.1], "O69": [10.9, 9.57, 8.25], "O70": [7.07, 7.61, 10.61], "O79": [9.16, 6.14, 11.32], "O85": [0.5, 7.69, 2.05], "O86": [5.7, 0.75, 2.02], "O88": [2.71, 6.96, 0.66], "O89": [1.23, 10.83, 5.94], "Si91": [9.67, 7.44, 10.42], "Si95": [0.34, 6.83, 5.63], "Si96": [1.85, 9.37, 6.02], "Si103": [9.34, 9.07, 8.05], "Si104": [6.13, 7.29, 9.34], "Si110": [2.94, 6.86, 9.85]}}, {"charge": "+1", "unpaired_electrons": 1, "carriers": "on or beside the defect", "formation_energy_in_r2scan_ev": 6.19, "correction_included_in_hse06_ev": 0.26, "bonds_of_the_added_Si": "O at 1.79, Hf at 2.66, Hf at 2.80, Hf at 2.98 Å", "new_bonds_between_anions": ["O88–Si110 at 1.79 Å"], "atoms_with_most_spin": [{"atom": "Si110", "spin": 0.57}], "other_minima": [{"uncorrected_energy_over_this_in_hse06_ev": 0.18, "unpaired_electrons": 1}], "unpaired_electrons_tried_in_either_method": [1, 3], "starts": {"HSE06": 2, "r²SCAN": 19}, "largest_force_ev_per_angstrom": 0.013, "relaxed_positions_of_atoms_that_moved_over_0.15_angstrom": {"Hf2": [8.49, 10.3, 3.01], "Hf3": [1.45, 3.56, 2.75], "Hf4": [5.24, 10.46, 1.51], "Hf5": [4.11, 9.46, 8.8], "Hf7": [9.72, 2.21, 5.0], "Hf9": [10.18, 4.82, 10.83], "Hf10": [8.87, 4.35, 2.8], "Hf12": [4.26, 5.91, 1.2], "Hf13": [0.87, 7.87, 8.28], "Hf14": [5.43, 2.73, 1.87], "Hf16": [7.44, 7.21, 1.66], "Hf17": [5.79, 6.13, 4.48], "Hf18": [6.79, 9.09, 6.7], "Hf19": [0.84, 0.37, 7.11], "Hf20": [3.48, 4.22, 9.68], "N21": [4.54, 4.06, 0.52], "N22": [9.75, 8.97, -0.04], "N23": [6.32, 4.74, 5.98], "N24": [2.24, 3.83, 4.7], "N25": [5.85, 8.44, 8.46], "N26": [2.55, 9.1, 7.54], "N27": [10.43, 4.46, 8.91], "N28": [2.91, 1.61, 6.65], "N30": [-0.06, 7.09, 10.33], "N34": [3.17, 11.35, 1.57], "N35": [6.9, 7.56, 5.36], "N36": [7.23, 9.36, 1.52], "N39": [7.82, 5.96, 3.44], "O41": [8.7, 3.38, 10.36], "O42": [8.6, 8.32, 3.37], "O44": [9.69, 11.3, 6.99], "O45": [5.06, 9.81, 5.69], "O46": [5.82, 7.09, 10.93], "O47": [1.29, 9.55, 0.51], "O49": [0.8, 5.12, 1.39], "O50": [6.94, -0.11, 6.27], "O51": [7.63, 3.03, 1.81], "O52": [3.88, 6.2, 5.05], "O54": [4.79, 9.25, 3.05], "O57": [8.24, 10.07, 8.43], "O58": [9.75, 6.62, 5.12], "O61": [9.68, 8.0, 8.3], "O62": [6.86, 5.95, 8.52], "O63": [1.26, 6.32, 4.44], "O64": [0.53, 8.4, 5.99], "O65": [2.77, 8.9, 4.73], "O66": [4.58, 4.8, 8.15], "O67": [5.76, 2.12, 5.35], "O68": [1.74, 3.25, 10.11], "O69": [11.1, 9.8, 8.13], "O70": [7.99, 7.6, 10.2], "O71": [0.59, 1.97, 5.77], "O73": [10.61, 2.96, 1.37], "O76": [8.79, 9.12, 6.16], "O79": [8.83, 5.9, 11.98], "O80": [8.04, 3.27, 4.39], "O81": [3.68, 10.02, 10.71], "O83": [5.59, 6.71, 2.46], "O84": [4.16, 2.36, 9.1], "O85": [0.28, 7.74, 1.94], "O86": [5.83, 0.74, 2.07], "O87": [2.95, 5.25, 2.75], "O88": [2.5, 6.94, 0.59], "O89": [1.26, 10.81, 5.87], "Si90": [8.23, 0.41, 7.19], "Si91": [9.57, 7.99, 9.95], "Si95": [0.27, 6.83, 5.59], "Si96": [1.87, 9.35, 5.99], "Si99": [2.49, 10.57, 0.25], "Si100": [2.66, 5.46, 4.38], "Si102": [0.9, 6.68, 0.92], "Si103": [9.56, 9.57, 7.52], "Si104": [6.53, 7.24, 9.45], "Si105": [10.92, 9.14, 1.19], "Si109": [6.5, 3.47, 4.92], "Si110": [2.84, 6.95, 9.8]}}, {"charge": "0", "unpaired_electrons": 0, "carriers": "on or beside the defect", "lowest_of_the_charges_tried_at_fermi_levels": "above 2.57 eV and below 3.78 eV", "formation_energy_in_r2scan_ev": 7.57, "bonds_of_the_added_Si": "O at 1.85, Hf at 2.64, Hf at 2.77, Hf at 2.77 Å", "new_bonds_between_anions": ["O88–Si110 at 1.85 Å"], "unpaired_electrons_tried_in_either_method": [0, 2], "starts": {"HSE06": 1, "r²SCAN": 27}, "largest_force_ev_per_angstrom": 0.029, "relaxed_positions_of_atoms_that_moved_over_0.15_angstrom": {"Hf2": [8.49, 10.3, 3.0], "Hf3": [1.47, 3.57, 2.74], "Hf4": [5.23, 10.47, 1.49], "Hf5": [4.1, 9.34, 8.84], "Hf7": [9.73, 2.22, 5.0], "Hf9": [10.2, 4.82, 10.82], "Hf10": [8.87, 4.35, 2.79], "Hf12": [4.27, 5.95, 1.14], "Hf13": [0.92, 7.82, 8.3], "Hf14": [5.42, 2.76, 1.83], "Hf16": [7.44, 7.2, 1.65], "Hf17": [5.79, 6.13, 4.46], "Hf18": [6.8, 9.09, 6.71], "Hf19": [0.86, 0.36, 7.12], "Hf20": [3.42, 4.3, 9.65], "N21": [4.5, 4.07, 0.49], "N22": [9.79, 9.0, -0.06], "N25": [5.89, 8.42, 8.47], "N26": [2.59, 9.04, 7.51], "N27": [10.41, 4.47, 8.88], "N28": [2.92, 1.61, 6.66], "N30": [-0.07, 7.08, 10.35], "N34": [3.16, 11.37, 1.59], "N35": [6.91, 7.55, 5.36], "N36": [7.25, 9.35, 1.5], "N39": [7.83, 5.96, 3.43], "O41": [8.71, 3.38, 10.35], "O42": [8.61, 8.34, 3.4], "O44": [9.71, 11.28, 7.0], "O45": [5.08, 9.82, 5.69], "O46": [5.94, 7.0, 10.96], "O47": [1.31, 9.56, 0.54], "O49": [0.79, 5.12, 1.41], "O50": [6.97, -0.12, 6.28], "O51": [7.62, 3.04, 1.8], "O52": [3.89, 6.21, 5.04], "O54": [4.82, 9.29, 3.05], "O57": [8.27, 10.06, 8.45], "O58": [9.75, 6.6, 5.1], "O61": [9.72, 7.99, 8.29], "O62": [6.89, 5.93, 8.51], "O63": [1.27, 6.32, 4.41], "O64": [0.54, 8.4, 5.95], "O65": [2.79, 8.91, 4.71], "O66": [4.59, 4.81, 8.13], "O67": [5.77, 2.12, 5.36], "O68": [1.71, 3.26, 10.12], "O69": [11.15, 9.78, 8.13], "O70": [8.03, 7.61, 10.18], "O71": [0.6, 1.96, 5.76], "O73": [10.6, 2.96, 1.36], "O76": [8.8, 9.1, 6.18], "O79": [8.84, 5.88, 11.98], "O80": [8.04, 3.26, 4.38], "O81": [3.72, 10.09, 10.74], "O83": [5.59, 6.74, 2.45], "O84": [4.15, 2.38, 9.11], "O85": [0.25, 7.74, 1.94], "O86": [5.81, 0.77, 2.04], "O87": [2.96, 5.23, 2.75], "O88": [2.49, 6.95, 0.65], "O89": [1.3, 10.8, 5.89], "Si90": [8.26, 0.4, 7.2], "Si91": [9.6, 8.0, 9.95], "Si95": [0.27, 6.83, 5.57], "Si96": [1.9, 9.33, 5.98], "Si99": [2.5, 10.59, 0.26], "Si100": [2.67, 5.46, 4.36], "Si102": [0.91, 6.68, 0.93], "Si103": [9.6, 9.55, 7.53], "Si104": [6.58, 7.21, 9.45], "Si105": [10.93, 9.14, 1.19], "Si109": [6.49, 3.46, 4.9], "Si110": [2.93, 7.02, 9.81]}}, {"charge": "−1", "unpaired_electrons": 1, "carriers": "on or beside the defect", "formation_energy_in_r2scan_ev": 10.76, "correction_included_in_hse06_ev": -0.01, "bonds_of_the_added_Si": "Hf at 2.59, Hf at 2.67, Hf at 2.68, Hf at 2.73 Å", "atoms_with_most_spin": [{"atom": "Si110", "spin": 0.47}], "other_minima": [{"uncorrected_energy_over_this_in_hse06_ev": 0.06, "unpaired_electrons": 1}], "unpaired_electrons_tried_in_either_method": [1], "starts": {"HSE06": 2, "r²SCAN": 24}, "largest_force_ev_per_angstrom": 0.019, "relaxed_positions_of_atoms_that_moved_over_0.15_angstrom": {"Hf3": [1.5, 3.56, 2.75], "Hf4": [5.21, 10.46, 1.52], "Hf5": [4.04, 9.31, 8.85], "Hf7": [9.77, 2.27, 4.99], "Hf9": [10.29, 4.81, 10.83], "Hf10": [8.88, 4.45, 2.81], "Hf13": [0.92, 7.82, 8.34], "Hf15": [4.8, 0.53, 5.79], "Hf16": [7.34, 7.18, 1.51], "Hf17": [5.78, 6.13, 4.41], "Hf18": [6.78, 9.06, 6.73], "Hf19": [0.89, 0.25, 7.12], "N21": [4.44, 4.05, 0.49], "N22": [9.74, 8.94, 0.0], "N25": [5.89, 8.45, 8.48], "N26": [2.49, 9.34, 7.52], "N27": [10.45, 4.44, 8.89], "N28": [2.92, 1.55, 6.69], "N30": [-0.02, 7.06, 10.42], "N31": [4.69, 11.49, 8.34], "N34": [3.15, 11.32, 1.63], "N35": [6.86, 7.49, 5.41], "N36": [7.27, 9.29, 1.55], "N38": [2.14, 0.57, 9.22], "N39": [7.88, 6.17, 3.34], "O42": [8.67, 8.69, 3.88], "O44": [9.71, 11.18, 7.06], "O45": [5.06, 9.82, 5.72], "O46": [5.86, 6.99, 10.9], "O47": [1.28, 9.55, 0.58], "O49": [0.83, 5.13, 1.44], "O50": [7.0, -0.15, 6.3], "O51": [7.65, 3.09, 1.82], "O52": [3.9, 6.2, 5.04], "O54": [4.83, 9.28, 3.1], "O56": [10.58, 3.7, 3.71], "O57": [8.26, 10.07, 8.59], "O58": [9.73, 6.58, 5.1], "O61": [9.72, 7.93, 8.4], "O62": [6.85, 5.93, 8.47], "O63": [1.27, 6.29, 4.45], "O64": [0.54, 8.37, 5.99], "O65": [2.77, 8.91, 4.73], "O66": [4.61, 4.67, 8.09], "O67": [5.81, 2.08, 5.29], "O68": [1.7, 3.22, 10.12], "O69": [11.11, 9.75, 8.25], "O70": [7.99, 7.55, 10.2], "O71": [0.6, 1.93, 5.79], "O73": [10.69, 2.94, 1.36], "O76": [8.76, 8.96, 6.4], "O78": [6.11, 11.27, 10.66], "O79": [8.87, 5.83, 11.93], "O80": [8.07, 3.33, 4.39], "O81": [3.73, 10.07, 10.75], "O83": [5.53, 6.71, 2.39], "O84": [4.15, 2.34, 9.17], "O85": [0.16, 7.71, 2.0], "O86": [5.8, 0.77, 2.03], "O87": [2.98, 5.15, 2.79], "O89": [1.11, 10.8, 5.77], "Si91": [9.6, 7.93, 10.04], "Si95": [0.25, 6.81, 5.59], "Si96": [1.82, 9.39, 5.95], "Si99": [2.49, 10.55, 0.3], "Si100": [2.67, 5.43, 4.4], "Si102": [0.97, 6.71, 1.01], "Si103": [9.56, 9.5, 7.69], "Si104": [6.54, 7.2, 9.41], "Si105": [10.89, 9.11, 1.24], "Si108": [8.35, 7.29, 4.59], "Si109": [6.5, 3.46, 4.88], "Si110": [3.03, 6.91, 9.53]}}, {"charge": "−2", "unpaired_electrons": 0, "lowest_of_the_charges_tried_at_fermi_levels": "above 3.78 eV", "formation_energy_in_r2scan_ev": 13.71, "correction_included_in_hse06_ev": 0.26, "bonds_of_the_added_Si": "Hf at 2.56, Hf at 2.57, Hf at 2.61, Hf at 2.75 Å", "unpaired_electrons_tried_in_either_method": [0], "starts": {"HSE06": 1, "r²SCAN": 14}, "largest_force_ev_per_angstrom": 0.029, "relaxed_positions_of_atoms_that_moved_over_0.15_angstrom": {"Hf3": [1.53, 3.55, 2.73], "Hf5": [3.97, 9.2, 8.86], "Hf7": [9.78, 2.3, 4.96], "Hf9": [10.39, 4.78, 10.82], "Hf10": [8.86, 4.51, 2.8], "Hf11": [9.1, 2.99, 8.26], "Hf13": [0.92, 7.8, 8.37], "Hf15": [4.8, 0.55, 5.82], "Hf16": [7.26, 7.26, 1.49], "Hf17": [5.75, 6.14, 4.39], "Hf18": [6.77, 9.07, 6.73], "Hf19": [0.91, 0.21, 7.12], "N22": [9.66, 8.9, 0.03], "N24": [2.24, 3.78, 4.75], "N25": [5.91, 8.5, 8.49], "N26": [2.45, 9.45, 7.52], "N27": [10.44, 4.47, 8.86], "N28": [2.9, 1.55, 6.73], "N30": [0.01, 7.08, 10.44], "N31": [4.72, 11.53, 8.34], "N34": [3.1, 11.28, 1.64], "N35": [6.83, 7.49, 5.41], "N36": [7.21, 9.33, 1.55], "N38": [2.12, 0.54, 9.23], "N39": [7.86, 6.24, 3.29], "O42": [8.59, 8.77, 3.92], "O44": [9.71, 11.14, 7.08], "O45": [5.06, 9.84, 5.73], "O46": [5.78, 7.09, 10.9], "O47": [1.22, 9.52, 0.58], "O49": [0.9, 5.13, 1.43], "O50": [7.03, -0.15, 6.29], "O52": [3.88, 6.19, 5.05], "O53": [8.56, 1.87, 6.51], "O54": [4.85, 9.33, 3.11], "O56": [10.56, 3.72, 3.66], "O57": [8.26, 10.07, 8.62], "O58": [9.72, 6.61, 5.02], "O61": [9.69, 7.9, 8.44], "O63": [1.27, 6.28, 4.44], "O64": [0.54, 8.39, 5.94], "O65": [2.78, 8.93, 4.74], "O66": [4.61, 4.43, 8.02], "O67": [5.82, 2.09, 5.28], "O68": [1.66, 3.22, 10.11], "O69": [11.1, 9.71, 8.29], "O70": [7.96, 7.46, 10.23], "O71": [0.59, 1.93, 5.8], "O72": [7.0, 3.39, 8.13], "O73": [10.83, 2.9, 1.33], "O76": [8.75, 8.91, 6.44], "O78": [6.1, 11.33, 10.67], "O79": [8.97, 5.75, 11.91], "O80": [8.06, 3.35, 4.38], "O81": [3.71, 10.05, 10.75], "O83": [5.48, 6.74, 2.38], "O85": [0.07, 7.69, 2.02], "O86": [5.75, 0.81, 1.97], "O87": [3.0, 5.11, 2.81], "O88": [2.49, 7.21, 1.27], "O89": [1.08, 10.82, 5.73], "Si91": [9.58, 7.88, 10.08], "Si95": [0.24, 6.83, 5.56], "Si96": [1.81, 9.41, 5.93], "Si99": [2.45, 10.5, 0.3], "Si100": [2.66, 5.41, 4.4], "Si103": [9.55, 9.47, 7.73], "Si104": [6.48, 7.22, 9.41], "Si105": [10.84, 9.09, 1.25], "Si108": [8.32, 7.33, 4.57], "Si109": [6.5, 3.46, 4.86], "Si110": [3.06, 6.85, 9.4]}}]}